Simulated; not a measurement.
{"formula": "MgO", "crystal": "MgO", "space_group": "Fm-3m", "property": "how much a point defect lowers the lattice thermal conductivity", "of": {"defect": "Au on Mg's site", "site": "4a (0, 0, 0)", "charge": 1, "unpaired_electrons": 2, "guest's_distance_from_that_site_in_r²SCAN_Å": 0.0, "masses_amu": {"Au": 197.0, "Mg": 24.3}, "1e20_per_cm3_as_percent_of_the_atoms": 0.092}, "series": ["Defects on Mg's site in MgO, at a charge of +1, as scatterers of heat", "Au on Mg's site in MgO, at each charge, as a scatterer of heat", "Au on Mg's site in different crystals, at a charge of +1, as a scatterer of heat"], "method": {"programs": "VASP 6.6.1 for the forces, phono3py 4.13 for three-phonon scattering and the Boltzmann equation, FourPhonon 1.3 for four-phonon scattering, and our own scripts for the sum over the three lowest branches, isotope scattering (by Tamura's formula), relaxations, force constants and T-matrix", "steps": ["The defect's spin and starting structure were taken from a separate search of ours in VASP, among several structures. By that search's energies in r²SCAN, set against HSE06's band edges, this is its stable charge for Fermi levels from 1.42 to 2.61 eV above the valence-band top, in a gap of 6.54 eV.", "It was relaxed in r²SCAN in supercells of 64 and 216 sites, and from r²SCAN's structure in HSE06 and in PBEsol in 64, each at that method's own lattice constants, in a uniform background charge, with its spin held. Since one k-point can distort a defect in the small supercell, r²SCAN relaxed it there with 4 symmetric ones, and the force that one alone then leaves was taken out of the other two methods' relaxations. Its distances and stretching constants are given for the large supercell in r²SCAN, and for the small one in the other two. ", "In each of those, force constants were calculated for the guest and its first neighbours, and for any far-moved or spin-bearing atoms and their neighbours, by moves of ±0.02 Å, with symmetry used for equivalent atoms. In r²SCAN's small supercell that was done for the nearest 19 atoms, out to about the second neighbours, and every method takes the outer ones' part from there. HSE06 and PBEsol take the change from the small supercell to the large one from r²SCAN. Further out, to about 8 Å, the change in the force constants comes from the defect's strain and the pure crystal's third-order constants.", "Each phonon's rate of scattering is the T-matrix's, which holds to all orders for one defect in an endless crystal (after Mingo and others, 2010). It's averaged over the defect's orientations, multiplied by the concentration, and added to the phonon's other rates. A rate that is given for a frequency is a weighted mean over the phonons within about 12% of it, each scaled to it as the fourth power (or within about 20% and as the square, for the pure crystal's). So near a sharp resonance it can be far from the rate at that very frequency. Mass and bonds interfere, so their separate parts don't add up to the whole. A resonance here is a frequency at which one scattering channel's phase shift rises through an odd multiple of π/2, where that channel scatters as strongly as it can. It may be sharp or very broad, and is counted only if the shift goes on by at least 0.1π before it falls back. The shifts are found with the crystal's spectrum smoothed over about 0.2% of its highest frequency, so a resonance that needs a sharper feature of that spectrum, such as a flat band's edge, isn't counted. In 200 tests on coarser grids of frequencies and wavevectors, 96% gave the same result within 3%. In the others the lowest resonance moved by up to 60%, or was found on only one grid.", "The pure crystal was relaxed in each method, at 0 K and with no thermal expansion. HSE06's was relaxed in r²SCAN with the hybrid's change in the forces and stress added, as found in a supercell of 64 atoms.", "Its harmonic force constants come from moving each atom by ±0.02 Å, in r²SCAN in a supercell of 216 atoms. HSE06's and PBEsol's are those, plus the method's own difference from r²SCAN in 64 atoms. Each supercell has one k-point, away from Γ, and a cutoff of 420 eV. The dipoles' long-range part has VASP's Born charges in PBEsol, and the electronic permittivity in r²SCAN from our DFT code. It's multiplied by 1.01 in HSE06 and 0.92 in PBEsol, as fitted to their distant force constants.", "Its third- and fourth-order constants were fitted to the forces in small, randomly shaken supercells, in r²SCAN and in PBEsol. HSE06 has no fit of its own. It takes r²SCAN's, with the third order multiplied by 0.98, the ratio of the two methods' cubic forces in one shaken supercell.", "The conductivity is the lattice's alone, with three-phonon, four-phonon and natural isotope scattering, and is a mean over directions unless one is named. Relaxation times were summed over a mesh of 29,791 wavevectors, except in the three lowest branches, which our own script summed over 6,000 distinct ones that crowd towards Γ. There the three- and four-phonon rates are interpolated, with the three-phonon ones near Γ calculated on meshes two and four times as fine. For longer waves than were calculated, both are taken to fall as the square of the frequency. What the full solution of the Boltzmann equation adds to the relaxation times' result was taken from a mesh of 9,261 wavevectors, and the tunnelling between branches was added."], "known_error": "This method missed our pass mark against measurements at 300 K. For 11 impurities that give few free carriers, r²SCAN's added thermal resistivity is typically off by a factor of 1.6, either way, where the mark was 1.5. The worst three are off by 2.5 to 3, and the conductivity itself typically by 22%. Of 21 pairs of their samples that differ clearly, 15 are in the right order. A twelfth impurity gave no result. No oxide is in that check. It's much worse for dopants that give free carriers. For five in Si, 3C-SiC and GaN, the measured added resistivity is typically four times r²SCAN's, and can be far more, probably because the carriers' own scattering is left out. So these values aren't those of a crystal with that many free carriers. The change in the force constants is cut off beyond the nearest atoms, in every method alike. Against r²SCAN's own forces for a frozen sound wave, on ten dopants, that put the bonds' part of the scattering off by about 10% in the middle of the acoustic band, and by a typical factor of 1.5 (2.7 at worst) at the lowest frequencies tested, either way. Against published calculations of 12 defects, r²SCAN's added resistivity is within 40% for nine. For three shallow dopants it's about two to four times smaller than theirs, which we haven't explained."}, "results": {"r²SCAN": {"mean_conductivity_at_300_K_without_free_carriers_W_per_m_K": {"pure": 50.4, "1e17 per cm³": 50.3, "1e18 per cm³": 49.9, "1e19 per cm³": 47.0, "1e20 per cm³": 34.6, "1e21 per cm³": 13.7}, "defects_per_cm3_that_lower_it_by": {"a tenth": 1.7e+19, "half": 2.8e+20}, "with_1e20_defects_per_cm3": {"fall_at_300_K_percent": 31, "added_thermal_resistivity_at_300_K_m_K_per_kW": 9.0, "conductivity_at_300_K_with_part_of_the_scattering_W_per_m_K": {"the change of mass alone": 39.1, "the change of the bonds alone": 44.9}, "other_conductivities_W_per_m_K": {"at 200 K": {"pure": 81.8, "with_defects": 45.7}, "at 400 K": {"pure": 36.0, "with_defects": 27.2}, "at 600 K": {"pure": 22.3, "with_defects": 18.5}, "with boundaries that limit free paths to 20 nm, at 300 K": {"pure": 19.7, "with_defects": 16.6}, "with boundaries that limit free paths to 100 nm, at 300 K": {"pure": 32.9, "with_defects": 24.7}, "with boundaries that limit free paths to 1000 nm, at 300 K": {"pure": 44.2, "with_defects": 30.5}}, "below_which_half_of_the_heat_is_carried_by_relaxation_times_at_300_K": {"frequency_THz": {"pure": 6.9}, "free_path_nm": {"pure": 33}}, "mean_scattering_rates_of_phonons_at_300_K_per_ns": {"2 THz": {"by_the_defects": 7.7, "by_their_mass_alone": 12, "by_their_bonds_alone": 0.15, "in_the_pure_crystal": 55}, "3 THz": {"by_the_defects": 130, "by_their_mass_alone": 560, "by_their_bonds_alone": 0.72, "in_the_pure_crystal": 140}, "4 THz": {"by_the_defects": 450, "by_their_mass_alone": 170, "by_their_bonds_alone": 2.3, "in_the_pure_crystal": 300}, "6 THz": {"by_the_defects": 77, "by_their_mass_alone": 46, "by_their_bonds_alone": 10, "in_the_pure_crystal": 330}, "8 THz": {"by_the_defects": 53, "by_their_mass_alone": 27, "by_their_bonds_alone": 40, "in_the_pure_crystal": 370}, "12 THz": {"by_the_defects": 150, "by_their_mass_alone": 22, "by_their_bonds_alone": 140, "in_the_pure_crystal": 540}}}, "lowest_resonance": {"frequency_THz": 3.8}, "the_guest's_neighbours": [{"to": "6 O", "distance_Å": 2.18, "stretching_constant_eV_per_Å2": 7.5}], "Mg's_neighbours_in_the_pure_crystal": [{"to": "6 O", "distance_Å": 2.1, "stretching_constant_eV_per_Å2": 1.4}], "principal_stiffnesses_against_moving_that_atom_alone_eV_per_Å2": {"Au": [22.3, 22.3, 22.3], "Mg in the pure crystal": [12.3, 12.3, 12.3]}}, "HSE06": {"mean_conductivity_at_300_K_without_free_carriers_W_per_m_K": {"pure": 51.2, "1e17 per cm³": 51.2, "1e18 per cm³": 50.8, "1e19 per cm³": 47.8, "1e20 per cm³": 34.9, "1e21 per cm³": 13.7}, "defects_per_cm3_that_lower_it_by": {"a tenth": 1.7e+19, "half": 2.7e+20}, "with_1e20_defects_per_cm3": {"fall_at_300_K_percent": 32, "added_thermal_resistivity_at_300_K_m_K_per_kW": 9.1, "conductivity_at_300_K_with_part_of_the_scattering_W_per_m_K": {"the change of mass alone": 39.4, "the change of the bonds alone": 46.4}, "other_conductivities_W_per_m_K": {"at 200 K": {"pure": 83.3, "with_defects": 46.0}, "at 400 K": {"pure": 36.7, "with_defects": 27.5}, "at 600 K": {"pure": 22.6, "with_defects": 18.6}, "with boundaries that limit free paths to 20 nm, at 300 K": {"pure": 19.8, "with_defects": 16.7}, "with boundaries that limit free paths to 100 nm, at 300 K": {"pure": 33.2, "with_defects": 24.8}, "with boundaries that limit free paths to 1000 nm, at 300 K": {"pure": 44.8, "with_defects": 30.7}}, "below_which_half_of_the_heat_is_carried_by_relaxation_times_at_300_K": {"frequency_THz": {"pure": 6.8}, "free_path_nm": {"pure": 34}}, "mean_scattering_rates_of_phonons_at_300_K_per_ns": {"2 THz": {"by_the_defects": 7.6, "by_their_mass_alone": 13, "by_their_bonds_alone": 0.089, "in_the_pure_crystal": 53}, "3 THz": {"by_the_defects": 120, "by_their_mass_alone": 570, "by_their_bonds_alone": 0.48, "in_the_pure_crystal": 130}, "4 THz": {"by_the_defects": 470, "by_their_mass_alone": 170, "by_their_bonds_alone": 1.6, "in_the_pure_crystal": 290}, "6 THz": {"by_the_defects": 82, "by_their_mass_alone": 46, "by_their_bonds_alone": 7.9, "in_the_pure_crystal": 330}, "8 THz": {"by_the_defects": 52, "by_their_mass_alone": 26, "by_their_bonds_alone": 33, "in_the_pure_crystal": 370}, "12 THz": {"by_the_defects": 150, "by_their_mass_alone": 22, "by_their_bonds_alone": 150, "in_the_pure_crystal": 540}}}, "lowest_resonance": {"frequency_THz": 3.8}, "the_guest's_neighbours": [{"to": "6 O", "distance_Å": 2.16, "stretching_constant_eV_per_Å2": 7.6}], "Mg's_neighbours_in_the_pure_crystal": [{"to": "6 O", "distance_Å": 2.1, "stretching_constant_eV_per_Å2": 1.3}], "principal_stiffnesses_against_moving_that_atom_alone_eV_per_Å2": {"Au": [23.0, 23.0, 23.0], "Mg in the pure crystal": [12.3, 12.3, 12.3]}}, "PBEsol": {"mean_conductivity_at_300_K_without_free_carriers_W_per_m_K": {"pure": 50.5, "1e17 per cm³": 50.5, "1e18 per cm³": 50.1, "1e19 per cm³": 47.2, "1e20 per cm³": 34.5, "1e21 per cm³": 13.4}, "defects_per_cm3_that_lower_it_by": {"a tenth": 1.7e+19, "half": 2.7e+20}, "with_1e20_defects_per_cm3": {"fall_at_300_K_percent": 32, "added_thermal_resistivity_at_300_K_m_K_per_kW": 9.2, "conductivity_at_300_K_with_part_of_the_scattering_W_per_m_K": {"the change of mass alone": 39.1, "the change of the bonds alone": 44.6}, "other_conductivities_W_per_m_K": {"at 200 K": {"pure": 81.1, "with_defects": 45.1}, "at 400 K": {"pure": 36.2, "with_defects": 27.2}, "at 600 K": {"pure": 22.3, "with_defects": 18.4}, "with boundaries that limit free paths to 20 nm, at 300 K": {"pure": 20.0, "with_defects": 16.8}, "with boundaries that limit free paths to 100 nm, at 300 K": {"pure": 33.5, "with_defects": 25.1}, "with boundaries that limit free paths to 1000 nm, at 300 K": {"pure": 44.8, "with_defects": 30.8}}, "below_which_half_of_the_heat_is_carried_by_relaxation_times_at_300_K": {"frequency_THz": {"pure": 6.9}, "free_path_nm": {"pure": 30}}, "mean_scattering_rates_of_phonons_at_300_K_per_ns": {"2 THz": {"by_the_defects": 9.4, "by_their_mass_alone": 14, "by_their_bonds_alone": 0.14, "in_the_pure_crystal": 55}, "3 THz": {"by_the_defects": 200, "by_their_mass_alone": 620, "by_their_bonds_alone": 0.71, "in_the_pure_crystal": 150}, "4 THz": {"by_the_defects": 350, "by_their_mass_alone": 150, "by_their_bonds_alone": 2.2, "in_the_pure_crystal": 290}, "6 THz": {"by_the_defects": 68, "by_their_mass_alone": 44, "by_their_bonds_alone": 9.9, "in_the_pure_crystal": 310}, "8 THz": {"by_the_defects": 52, "by_their_mass_alone": 25, "by_their_bonds_alone": 47, "in_the_pure_crystal": 350}, "12 THz": {"by_the_defects": 150, "by_their_mass_alone": 20, "by_their_bonds_alone": 150, "in_the_pure_crystal": 550}}}, "lowest_resonance": {"frequency_THz": 3.6}, "the_guest's_neighbours": [{"to": "6 O", "distance_Å": 2.17, "stretching_constant_eV_per_Å2": 7.1}], "Mg's_neighbours_in_the_pure_crystal": [{"to": "6 O", "distance_Å": 2.1, "stretching_constant_eV_per_Å2": 1.3}], "principal_stiffnesses_against_moving_that_atom_alone_eV_per_Å2": {"Au": [20.7, 20.7, 20.7], "Mg in the pure crystal": [11.8, 11.8, 11.8]}}}, "agreement": "At 300 K, 1e20 of these defects per cm³ lower the mean conductivity by 31% in r²SCAN, 32% in HSE06 and 32% in PBEsol. So the methods agree closely on the added resistivity, whose largest value is 1.01 times the smallest. Beside that of the Mg that it replaces, the guest's mean stiffness is 81% higher in r²SCAN, 87% higher in HSE06 and 76% higher in PBEsol. In every method the change of mass alone scatters more than that of the bonds. The lowest resonance is at 3.8 THz in r²SCAN, 3.8 THz in HSE06 and 3.6 THz in PBEsol.", "structure": {"host": {"cell_in_Å": {"r²SCAN": {"a": 4.193}, "HSE06": {"a": 4.197}, "PBEsol": {"a": 4.208}}, "sites_in_r²SCAN": [["Mg", "4a", 0.0, 0.0, 0.0], ["O", "4b", 0.5, 0.5, 0.5]], "starting_structure": "a measured one from the Crystallography Open Database"}, "the_guest's_place_in_r²SCAN_as_fractions_of_the_cell": [0.0, 0.0, 0.0], "nearby_atoms_in_r²SCAN_in_Å_from_the_guest_with_x_along_a_and_y_in_the_plane_of_a_and_b": [["Au", 0.0, 0.0, 0.0], ["O", 0.0, 0.0, 2.18], ["O", 0.0, 2.18, 0.0], ["O", -2.18, 0.0, 0.0], ["O", 2.18, 0.0, 0.0], ["O", 0.0, -2.18, 0.0], ["O", 0.0, 0.0, -2.18], ["Mg", 2.13, 2.13, 0.0], ["Mg", -2.13, -2.13, 0.0], ["Mg", -2.13, 0.0, -2.13], ["Mg", 0.0, 2.13, -2.13], ["Mg", 2.13, 0.0, 2.13], ["Mg", 0.0, -2.13, 2.13], ["Mg", 2.13, -2.13, 0.0], ["Mg", 0.0, -2.13, -2.13], ["Mg", 2.13, 0.0, -2.13], ["Mg", -2.13, 2.13, 0.0], ["Mg", -2.13, 0.0, 2.13], ["Mg", 0.0, 2.13, 2.13]]}, "notes": {"on all the methods": ["These values are for this defect alone, spread at random, with no clusters or precipitates. The higher concentrations may be far more than the crystal can dissolve.", "A charged defect comes with free carriers or with other defects that balance its charge, and their own scattering is left out, as is any heat that carriers conduct. For a shallow dopant, the free carriers can scatter more than the dopant does.", "The charge's pull on the ions is included only within the supercell. In 16 tests in r²SCAN, carrying it on to 11 Å by Coulomb's law typically raised the added resistivity by about 10% (from −4 to +21%), so it's probably a little low here, unless other charges screen that pull. The rates at the lowest frequencies typically rose by half, and at most nearly threefold, while some others fell. In 56 more tests it moved the lowest resonance by over 10% in about a tenth, and at most by a factor of two.", "Scattering by the defect's spin, or by its hopping between equivalent distortions, is left out.", "Spin–orbit coupling is left out.", "In r²SCAN, the added resistivity at 1e20 per cm³ changes by 0.69% without the finest mesh of wavevectors, by relaxation times, and by 1.3% if the second neighbours' own force constants come from the strain alone.", "The pure crystal's own force constants and scattering rates were calculated once beforehand, in 138 core-hours, which the runs below leave out.", "VASP prints its BRMIX warning once in a charged cell's first, rough run, since that starts from neutral atoms' density. That one is harmless."]}, "run_times": ["r²SCAN relaxation in VASP, 2 runs (64 to 216 atoms): 420 to 2,700 s each on 32 vCPUs (AMD EPYC).", "r²SCAN relaxation in VASP (64 atoms): 72 s on 16 vCPUs (AMD EPYC).", "r²SCAN force constants in VASP (64 atoms): 905 s on 16 vCPUs (AMD EPYC).", "the change in the force constants, and the supercell's stability, 4 runs: 1 to 3 s each on 4 vCPUs (AMD EPYC, Intel Xeon).", "r²SCAN force constants in VASP, 2 runs (216 atoms): 1,997 to 2,066 s each on 32 vCPUs (AMD EPYC).", "the T-matrix, and the Boltzmann equation in phono3py, 3 runs: 324 to 364 s each on 16 vCPUs (AMD EPYC, Intel Xeon).", "the scattering's phase shifts, for any resonances, 3 runs: 79 to 87 s each on 16 vCPUs (AMD EPYC, Intel Xeon).", "HSE06 relaxation in VASP (64 atoms): 531 s on 16 vCPUs (AMD EPYC).", "HSE06 single point, with the orbitals' phases, in VASP (64 atoms): 251 s on 16 vCPUs (AMD EPYC).", "HSE06 force constants in VASP (64 atoms): 1,461 s on 16 vCPUs (AMD EPYC).", "PBEsol relaxation in VASP (64 atoms): 104 s on 16 vCPUs (AMD EPYC).", "PBEsol force constants in VASP (64 atoms): 482 s on 16 vCPUs (AMD EPYC)."]}